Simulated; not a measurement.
{"formula": "Au4GaAl", "space_group": "P4/mmm", "property": "orbital make-up of the electronic states", "method": {"name": "r²SCAN, with Löwdin's projections of the states", "program": "our DFT code", "known_error": "In our tests on 61 crystals, our DFT code and VASP agreed within 0.05 eV on a centre and 1 point on a share nine times in ten, but another choice of orbitals often changes a share by 10 to 60% of itself, and typically moves a centre by 0.1 eV, or by 0.3 for an early metal's d and 0.7 for a metal's p."}, "notes": ["Our DFT code projects the states on free atoms' orbitals, made orthogonal by Löwdin's method, and our own script averages over energy, so counts and shares are approximate.", "A shell's centre is the mean energy of the middle 80% of its filled states, over all its element's atoms, and its marks are the means around their 10% and 90% points. Its count includes its share of the bonds, so a formally empty shell has one too.", "Energies are from the Fermi level, and states are counted down to −12 eV, or −17 for Ga 4s, Ga 4p and Al 3p. A shell may have gaps between its marks, so its centre is a mean and needn't be a level. Weight in a distant band can pull a mark far out, and the centre too.", "Densities of states are of both spins, and are converged to about 5%, except beside narrow peaks and in dips. Those at the Fermi level are averaged over about 0.1 eV, so beside a steep edge they take in its tail.", "The rest of the states lies in shells that aren't named, such as most elements' outer s, or in no orbital, as between the atoms. Most metals' empty p shells aren't projected on, so their neighbours' counts and shares take in part of that weight.", "These states are calculated without spin–orbit coupling, which would split Au 5d."], "values": {"filled_shells": {"Au 5d": {"electrons_per_atom": 9.6, "centre_eV": -5.01, "lower_mark_eV": -6.8, "upper_mark_eV": -3.2}, "Ga 4s": {"electrons_per_atom": 1.4, "centre_eV": -6.29, "lower_mark_eV": -9.8, "upper_mark_eV": -0.7}, "Ga 4p": {"electrons_per_atom": 2.3, "centre_eV": -4.43, "lower_mark_eV": -8.3, "upper_mark_eV": -0.8}, "Al 3p": {"electrons_per_atom": 2.4, "centre_eV": -4.67, "lower_mark_eV": -8.4, "upper_mark_eV": -0.8}}, "states_at_the_fermi_level_per_eV_per_atom": 0.26, "mean_states_per_eV_per_atom_in_ranges_from_the_fermi_level": {"−1.5 to 0 eV": 0.3, "−0.3 to 0 eV": 0.29, "0 to 0.3 eV": 0.24, "0 to 1.5 eV": 0.22}, "shares_at_the_fermi_level_percent": {"Ga 4p": 18, "Au 5d": 17, "Al 3p": 15, "Ga 4s": 12, "the rest": 37}, "states_at_the_fermi_level_per_eV_per_atom_of_its_element": {"Au 5d": 0.067, "Ga 4s": 0.19, "Ga 4p": 0.28, "Al 3p": 0.24}}, "structure": {"cell": {"a": 3.401, "c": 8.696}, "sites": [["Au", "2g", 0, 0, 0.3437], ["Au", "2h", 0.5, 0.5, 0.1618], ["Ga", "1a", 0, 0, 0], ["Al", "1d", 0.5, 0.5, 0.5]], "relaxed_in": "r²SCAN", "starting_structure": "a calculated one from the Alexandria database"}, "ground_state": {"method": "r²SCAN", "program": "our DFT code", "energy_above_hull_meV_per_atom": 59, "magnetic_order": "none"}, "notes_on_the_results": {"notes": ["Within 1.5 eV of the Fermi level the density of states, per eV and atom and averaged over about 0.1 eV, is highest (0.33) at the lower end of that range. Within 1.5 eV of the Fermi level it is lowest (0.17) at +1.10 eV."]}, "run_times": {"this_property": ["Our DFT code, r²SCAN single point with density of states (6 atoms, 400 k-points, 2,888-point k-mesh for the density of states): 23 s on 4 vCPUs (AMD EPYC)."]}}